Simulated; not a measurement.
{"formula": "Ti5Ge4", "space_group": "Pnma", "property": "electron–phonon coupling and superconductivity", "method": {"name": "Harmonic phonons and their coupling to the electrons by linear response in PBEsol, without spin–orbit coupling, and then the isotropic Eliashberg equations, with an assumed μ* of 0.13, the conventional value (arXiv:cond-mat/9604124), which we take at the phonons' root mean square energy", "program": "dft", "known_error": "In our tests on 33 superconductors, which were without spin–orbit coupling, it missed the measured transition temperatures by a factor of about two on average, and 19 values of λ that are inferred from experiment by a factor of 1.4."}, "notes": ["The mesh of phonons stands for a supercell 13 Å wide. The electrons' smearing of 0.4 eV, with which the phonons were calculated, can hide a weak charge-density wave. For the sums over the Fermi surface, the phonons and their coupling were interpolated onto a much denser mesh.", "A transition temperature of zero means that none was found down to 0.1 K.", "It's in PBEsol since the DFT code's linear response in r²SCAN, as we've set it up, could have outlasted the time that we give a run."], "values": {"electron_phonon_coupling_lambda": 0.25, "lambda_by_the_element_that_moves": {"Ti": 0.13, "Ge": 0.12}, "three_lowest_branches_share_of_lambda_percent": 4, "most_strongly_coupled_share_of_the_zone_that_gives_half_of_lambda_percent": 42, "superconducting_temperature_K": 0.0, "superconducting_temperature_at_other_mu_star_K": {"0.10": 0, "0.16": 0}, "superconducting_temperature_anisotropic_K": 0.0, "sommerfeld_coefficient_with_phonon_enhancement_mJ_per_K2_per_mol_of_formula_units": 15, "states_of_both_spins_at_fermi_level_per_eV_per_atom": 0.55, "plasma_energy_eV": 1.6, "root_mean_square_fermi_speed_1e6_m_per_s": 0.17, "coupling_weighted_logarithmic_mean_phonon_energy_meV": 22, "coupling_weighted_root_mean_square_phonon_energy_meV": 26, "lambda_times_mean_square_phonon_energy_meV2": 170, "phonon_energy_below_which_half_of_lambda_lies_meV": 23, "highest_phonon_energy_meV": 44}, "structure": {"cell": {"a": 6.651, "b": 12.793, "c": 6.757}, "sites": [["Ti", "4c", 0.1746, 0.25, 0.0033], ["Ti", "8d", 0.0142, 0.094, 0.6783], ["Ti", "8d", 0.1484, 0.6256, 0.8338], ["Ge", "4c", 0.0476, 0.25, 0.3887], ["Ge", "4c", 0.3182, 0.25, 0.6511], ["Ge", "8d", 0.1936, 0.0396, 0.037]], "relaxed_in": "r²SCAN", "starting_structure": "a calculated one from the Materials Project"}, "ground_state": {"method": "r²SCAN", "program": "dft", "energy_above_hull_meV_per_atom": 0, "magnetic_order": "none"}, "notes_on_the_results": {"notes": ["The values aren't for the structure given, but for the one to which it relaxes again in PBEsol, where its volume is 2.2% smaller.", "With an eighth of the points on the mesh for the Fermi surface, λ comes out within 1%. The density of states on the mesh for the Fermi surface is 5% below the converged one, so λ is probably about as much too low. The figure that is given for the states at the Fermi level is the converged one, and not the mesh's. The phonons' own mesh wasn't refined. At q = (0, 0, 0.5), q = (0, 0.5, 0), q = (0, 0.5, 0.5), q = (0.5, 0, 0.5), q = (0.5, 0.5, 0) and q = (0.5, 0.5, 0.5) in the reciprocal axes of the cell that is given, where a distortion would double the primitive cell, the phonons are merely interpolated, so an instability there could be missed."]}, "run_times": {"this_property": ["PBEsol single point (36 atoms, 18 k-points): 20 s on 4 vCPUs (Intel Xeon).", "PBEsol single point (36 atoms, 180 k-points): 30 s on 16 vCPUs (AMD EPYC).", "PBEsol relaxation (36 atoms, 64 k-points, 6 steps): 28 s on 16 vCPUs (AMD EPYC).", "PBEsol DFPT electron–phonon coupling with its ground state, Boltzmann resistivity and Eliashberg equations (36 atoms, 108 k-points, 4-point q-mesh, 2,048-point fine k- and q-mesh): 83 min on 60 vCPUs (AMD EPYC).", "Together these used 83 vCPU-hours."]}}